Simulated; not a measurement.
{"formula": "Tm2Pt", "space_group": "Pnma", "property": "plasma frequency and Fermi velocity", "method": {"name": "r²SCAN", "program": "Our DFT code and BoltzTraP2 26.3.1", "known_error": "In our tests on 28 metals, its plasma frequencies missed the measured ones by 13% in the median and were mostly too high, most of all in the magnets Fe and FeSn, at 1.7 and 2.6 times the measured."}, "notes": ["BoltzTraP2 interpolated the bands from 330 irreducible k-points. The sums over the Fermi surface are at 300 K, without spin–orbit coupling. The plasma frequency is Drude's, unscreened. All electrons are taken to have one mean free path λ, which isn't calculated. Correlations that make electrons heavier are left out.", "The remaining notes are on the crystal's structure and ground state.", "Tm is calculated as trivalent, with its 4f electrons held in the core, so their moment and levels are left out. Its PAW file is pslibrary's, regenerated with an added f projector that was set by agreement with VASP.", "The ground state's values with spin–orbit coupling are our DFT code's without it, plus the changes that VASP finds in r²SCAN, since our DFT code can't add it with our PAW files that hold 4f electrons in the core."], "structure": {"cell": {"a": 6.999, "b": 4.696, "c": 8.61}, "sites": [["Tm", "4c", 0.0095, 0.25, 0.1671], ["Tm", "4c", 0.1437, 0.25, 0.5804], ["Pt", "4c", 0.2411, 0.25, 0.9067]], "relaxed_in": "r²SCAN", "starting_structure": "a calculated one from the Materials Project"}, "values": {"plasma_frequency_eV": 2.53, "rms_fermi_velocity_1e5_m_per_s": 2.66, "resistivity_times_mean_free_path_1e-16_ohm_m2": 21.9, "lowest_plasma_frequency_eV": 1.77, "highest_plasma_frequency_eV": 3.15, "resistivity_times_mean_free_path_along_best_axis_1e-16_ohm_m2": 14.3, "resistivity_times_mean_free_path_along_worst_axis_1e-16_ohm_m2": 39.2}, "ground_state": {"method": "r²SCAN", "program": "our DFT code", "energy_above_hull_meV_per_atom": 0, "magnetic_order_without_4f_moments": "none"}, "notes_on_the_results": {"notes": ["The plasma frequency is 3.15 eV along b, 2.47 along c and 1.77 along a, with a root mean square of 2.53. On their own k-mesh, these sums have 0.81 states per eV and atom at the Fermi level.", "The resistivity times λ is 14.3 × 10⁻¹⁶ Ω m² along b, 23.9 along c and 39.2 along a, with a harmonic mean of 21.9."]}, "run_times": {"this_property": ["Our DFT code, r²SCAN single point with band energies, 5 runs (12 atoms, 144 k-points): from 14 s (bands at 60 k-points) to 34 s (bands at 320 k-points) on 16 vCPUs (AMD EPYC), summing to 1.8 min.", "BoltzTraP2, band interpolation and Boltzmann transport, 3 runs (12 atoms, 8 bands): from 2 s (60 irreducible k-points) to 3 s (330 irreducible k-points) on 4 vCPUs (AMD EPYC), summing to 7 s.", "Together these used 30 vCPU-minutes."]}}